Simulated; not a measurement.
{"fragment": "SiH3Cl", "formula": "SiH3Cl", "covered_by": "CO*, 12 in the cell, or 9.7 a nm²", "face": "tetragonal MoSi₂(112)", "about": "Part of a network of reactions for the thermal atomic layer deposition of MoSi2 on itself. The slab was cut from the crystal at rev-vdW-DF2's lattice (a = 3.215, c = 7.867 Å), and is 8.3 Å thick, with its lowest 57% of atoms held and Si outermost. In rev-vdW-DF2 it had the lowest surface energy of 19 endings of 9 low-index faces that aren't polar, each in its smallest cell, at chemical potentials midway between those of the film's equilibria with its two neighbouring solids. In rev-vdW-DF2's tests of this slab with Cl, CO and an adatom, a finer k-mesh than the energies' moved an energy of adsorption by up to 0.02 eV (1.8%), a wider cell (where the site was the same) by 0.03 eV (2.3%), and more held layers by 0.09 eV (7.4%), where the percentages are of those energies' mean size. Its outer atoms shift off their symmetric places, in patterns that lie within 0.02 eV a cell of one another. The film is taken to be this form of the crystal, though it may grow in another, or be amorphous.", "method": "Plane-wave PAW DFT in our DFT code. rev-vdW-DF2 made the structures and vibrations, from starts that learned potentials proposed, and r²SCAN+rVV10, optB88-vdW and RPBE are single points on those structures. optB88-vdW is close kin to rev-vdW-DF2, so their agreement shows little. RPBE has no dispersion, so it binds large fragments too weakly, to the slab and to each other. A star marks what is adsorbed. Energies are electronic, with no zero-point energy unless they say so. PET-MAD ran with D3 dispersion. The slab is Mo24Si60, with its lowest 48 atoms held, in a cell of 1.24 nm² by 27.5 Å, with a dipole correction. Its k-mesh is 2×2 shifted for structures and 3×3 for energies, which are extrapolated from a Gaussian smearing of 0.2 eV. Each energy had a search for lower electronic states. rev-vdW-DF2's also tested for a magnet, and the other methods have spin only where it found one. In a bond or a structure the slab's atoms are marked (s) and the layer's (l), and z is from the slab's highest atom under the layer alone. Atoms count as bonded within 1.22 times the sum of their covalent radii plus 0.1 Å, and hollows of different stacking aren't told apart. Wavenumbers are with the slab held still, so by the reduced mass the stretch of a bond to one of its atoms is too low, by up to about half where that atom is much the lighter. The layer is held still too, so the stretch of a heavy atom's bond to one of its light atoms can be several times too low. The layer's copies are spectators, and whatever the equation names is added to them. Every structure has that same count, which stay whole on the slab but are arranged anew, and its energy is taken against the layer alone, as its own search arranged it, which needn't be the lowest way. What is added can squeeze the spectators into the rest of a small cell, which can cost more than on a wide face at this coverage. Only a metal atom that is added, bare or in a complex, may bond to spectators, and not if one of its ligands is their like. Any other bond to one counts as another species, and so as another step. Whether such a layer would form, or last at a process's temperature, isn't tested here.", "the_layer_alone_in_rev-vdW-DF2": {"copies_by_their_bonds": {"C to 2 Si": 5, "C to 1 Mo": 3, "C to 1 Mo and 1 Si": 2, "C to 2 Si; O to 1 Si": 1, "C to 1 Si": 1}, "it_rebuilds_the_face": "It moves atoms of the slab by up to about 1.7 Å."}, "known_errors": ["Against 9 binding energies of H, O and small molecules on Ru, Rh and Ir, derived from measurements, the mean absolute error was 0.33 eV (29% of the mean size) in rev-vdW-DF2, 0.49 (43%) in r²SCAN+rVV10, 0.33 (29%) in optB88-vdW and 0.29 (25%) in RPBE. In rev-vdW-DF2, all of them were too strong. RPBE's error is mostly that of NH₃ and two alkanes, which it binds too weakly or not at all. In rev-vdW-DF2, 7 differences between them of over 0.2 eV (0.61 on average) were 25% off, and 100% had the right sign. So rev-vdW-DF2 missed our pass mark (0.2 eV and 25%, with differences under 50% off and 85% right in sign). Trends between faces are barely tested. No measured case had a halogen, a precursor or a large ligand, or was on Mo or a compound.", "That check is of clean faces. Among spectators only two values were checked, water's binding among O on Ru and CO's barrier to burning among O on Rh (with 0.44 of a layer, against the measured 0.5), and the mean absolute error was 0.18 eV (20% of the mean size) in rev-vdW-DF2, 0.33 (37%) in r²SCAN+rVV10, 0.18 (21%) in optB88-vdW and 0.27 (30%) in RPBE. These are too few for a pass.", "A lower arrangement may exist. A fragment that is no step's reactant has seldom had such a start.", "Of 161 random states and tops on covered faces, a search twice as long from another seed found one lower by over 0.1 eV for 29 (18%), by 1.12 eV at most, and only a higher one for 25. It found one for 1 of the 2 that had none.", "In 14 random cases with no spin in the narrower cells, VASP's r²SCAN+rVV10 gave the saddles' heights over their two ends within 0.008 eV of this program's on average (1.0% of their mean size), and 0.04 eV at worst."], "search": "The learned potential PET-MAD relaxed 112 starts, and then 96 changes to the lowest. The starts brought the free molecule down onto the layer or into a hole in it, or took its poses from the clean face, so a lower form may lie behind a barrier. Some were set aside, as two spectators came within bonding distance (19 starts); one of the slab's atoms left its site (6 starts). Another learned potential relaxed the lowest again. DFT relaxed 5 of the proposed structures.", "reaction": "SiH3Cl(g) → SiH3Cl*", "its_energy_eV": {"covered": {"rev-vdW-DF2": -0.3, "r²SCAN+rVV10": -0.34, "optB88-vdW": -0.42, "RPBE": 0.56, "range": "0.98 eV, 242% of their mean size (0.12 eV without RPBE)", "signs": "differ, but only by RPBE's"}, "clean": {"rev-vdW-DF2": -0.34, "r²SCAN+rVV10": -0.35, "optB88-vdW": -0.4, "RPBE": 0.14}}, "rise_from_the_clean_face_eV": {"rev-vdW-DF2": 0.04, "r²SCAN+rVV10": 0.01, "optB88-vdW": -0.02, "RPBE": 0.42, "range": "0.44 eV, 359% of their mean size (0.06 eV without RPBE)", "signs": "too near zero to tell"}, "in_rev-vdW-DF2": {"bonded": "it lies clear of the slab", "bonded_on_the_clean_face": "no bond to the slab", "bonds_to_the_slab_Å": "none, and the nearest contact is 3.48 Å", "own_bonds_Å": {"Si1–H2": 1.48, "Si1–H3": 1.48, "Si1–H4": 1.48, "Si1–Cl5": 2.09}, "bader_charge_e": 0.05, "bader_charges_e": {"Si1": 2.69, "H2": -0.64, "H3": -0.62, "H4": -0.63, "Cl5": -0.74}, "work_function_eV": {"the_layer_alone": 5.99, "with_it": 5.42}, "wavenumbers_cm-1": "40 52 64 89 105 114 493 627 636 902 921 923 2196 2216 2226", "to_the_nearest_spectators_Å": ["H4–O(l) 2.87", "Cl5–O(l) 3.12", "Cl5–C(l) 3.15"], "structure_Å": "Si1 0.00 0.00 3.99; H2 0.94 -0.50 5.02; H3 -1.41 -0.34 4.30; H4 0.17 1.45 3.76; Cl5 0.50 -0.99 2.21; O(l) -0.28 3.69 2.01; O(l) 1.33 -3.79 1.13; C(l) 2.41 1.25 1.07"}, "doubts": ["Some of these results are doubtful; see the notes after them."], "notes_on_the_results": {"doubts": ["SiH3Cl*, with the layer, moves an atom of the slab by about 1.69 Å, so it doesn't simply lie on the face as that was cut.", "In rev-vdW-DF2 2 of 5 starts of SiH3Cl* didn't stay as they were. The lowest of those moved an atom of the surface by 2.8 Å, 1.53 eV below the given state, which may be short-lived."]}, "run_times": ["a search for a fragment's layers with the learned potential PET-MAD (128 atoms): 5,764 s on 16 vCPUs (AMD EPYC).", "anneals by molecular dynamics, and relaxations with a learned potential, and not DFT (108 atoms): 107 s on one shared H100.", "relaxations with a learned potential, and not DFT, 2 runs (108 to 113 atoms): 2 to 3 s each on one shared H100.", "rev-vdW-DF2 relaxation of a slab in our DFT code, 10 runs (108 to 113 atoms): 135 to 922 s each on 16 vCPUs (AMD EPYC, Intel Xeon).", "rev-vdW-DF2 single point on a slab in our DFT code, with a search for lower electronic states, 6 runs (108 to 113 atoms): 24 to 623 s each on 16 vCPUs (AMD EPYC, Intel Xeon).", "a search for a fragment's poses with the learned potential PET-MAD (89 atoms): 198 s on 16 vCPUs (AMD EPYC).", "a search for a fragment's poses among spectators with the learned potential PET-MAD (113 atoms): 1,074 s on 16 vCPUs (Intel Xeon).", "r²SCAN+rVV10 single point on a slab in our DFT code, with a search for lower electronic states, 3 runs (108 to 113 atoms): 128 to 321 s each on 16 vCPUs (AMD EPYC, Intel Xeon).", "optB88-vdW single point on a slab in our DFT code, with a search for lower electronic states, 3 runs (108 to 113 atoms): 88 to 152 s each on 16 vCPUs (Intel Xeon).", "RPBE single point on a slab in our DFT code, with a search for lower electronic states, 3 runs (108 to 113 atoms): 38 to 89 s each on 16 vCPUs (AMD EPYC, Intel Xeon).", "rev-vdW-DF2 force constants of an adsorbate by finite differences in our DFT code (113 atoms): 599 s on 16 vCPUs (Intel Xeon)."]}